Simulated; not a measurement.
{"step": "RhF6* + SiH3* → RhF5* + SiH3F*", "face": "Rh(111)", "about": "Part of a network of reactions for the thermal atomic layer deposition of Rh on itself. The slab was cut from the crystal at rev-vdW-DF2's lattice (a = 3.811 Å), and is 6.6 Å thick, with its lowest 50% of atoms held. In rev-vdW-DF2's tests of this slab with Cl, CO and an adatom, a finer k-mesh than the energies' moved an energy of adsorption by up to 0.01 eV (0.6%), a wider cell (where the site was the same) by 0.04 eV (2.1%), and more held layers by 0.06 eV (3.0%), where the percentages are of those energies' mean size. The clean slab has no moment in rev-vdW-DF2, but r²SCAN+rVV10 has a magnetic state that is 3 meV an atom lower, which isn't used.", "method": "Plane-wave PAW DFT in our DFT code. rev-vdW-DF2 made the structures and vibrations, from starts that learned potentials proposed, and r²SCAN+rVV10, optB88-vdW and RPBE are single points on those structures. optB88-vdW is close kin to rev-vdW-DF2, so their agreement shows little, and RPBE has no dispersion, so it binds large fragments too weakly. A star marks what is adsorbed. Each fragment is alone in its cell on a clean face, where a film that grows is crowded and rough. Energies are electronic, with no zero-point energy unless they say so. The slab is Rh64, with its lowest 32 atoms held, in a cell of 1.01 nm² by 25 Å, with a dipole correction. Its k-mesh is 2×2 shifted for structures and 3×3 shifted for energies, which are extrapolated from a Gaussian smearing of 0.2 eV. Each energy had a search for lower electronic states. rev-vdW-DF2's also tested for a magnet, and the other methods have spin only where it found one. Reactants and products are each at their lowest found, and apart, from runs that aren't among those timed here. For a metal complex that any cycle doses, a whole silane, H2, O2, O3 and N2O, that is only among the forms in which it lands from the gas.", "search": "The learned potential PET-MAD began 36 scans and 80 guesses with the bonds half made, and refined the lowest.", "known_errors": ["Against 9 binding energies of H, O and small molecules on Ru, Rh and Ir, derived from measurements, the mean absolute error was 0.33 eV (29% of the mean size) in rev-vdW-DF2, 0.49 (43%) in r²SCAN+rVV10, 0.33 (29%) in optB88-vdW and 0.29 (25%) in RPBE. In rev-vdW-DF2, all of them were too strong. RPBE's error is mostly that of NH₃ and two alkanes, which it binds too weakly or not at all. In rev-vdW-DF2, 7 differences between them of over 0.2 eV (0.61 on average) were 25% off, and 100% had the right sign. So rev-vdW-DF2 missed our pass mark (0.2 eV and 25%, with differences under 50% off and 85% right in sign). Trends between faces are barely tested. No measured case had a halogen, a precursor or a large ligand, or was on Mo or a compound.", "In all 26 whole reactions that were checked against tabulated enthalpies (of metal halides, carbonyls and RuO₄), all four methods put the way from the gaseous precursor to the film too far uphill, by a mean 1.6 to 1.9 eV a molecule (47% to 57% of the mean size). Their spread doesn't show this error, and how it's shared among the steps is unknown.", "A random 162 steps were searched again on PET-MAD alone, about three times as hard and from another seed. In rev-vdW-DF2 its top was over 0.1 eV lower (about 14% of a typical barrier) in 24, and that much higher in 11. Only 10 of the lower ones were converged saddles that lead to the products, and those were at most 0.5 eV lower.", "As a test of the program alone, VASP made r²SCAN+rVV10 single points on the same structures for 1099 steps of smaller fragments without spin. Its barriers differed from our DFT code's by a mean 0.004 eV (0.6% of their mean size), and by at most 0.03."], "outcome": "Its barrier is unknown, which doesn't show that the step is slow. The search with the potential found no path from these reactants to these products.", "notes": ["SiH3* has no energy, as it relaxed to 3 H* + Si*.", "SiH3F* has no energy, as it relaxed to SiF* + 3 H*.", "RhF6* is taken as it lands from the gas, with no full bond from its Rh to the slab. A form with one may be much lower, and may be the one in which it lands on another face."], "notes_on_the_results": {"doubts": ["RhF6* has a moment, but r²SCAN+rVV10 would make the whole slab a magnet. So that method ran without spin, and its energy includes rev-vdW-DF2's change with spin, of -0.07 eV."]}, "run_times": ["a search for a fragment's poses with the learned potential PET-MAD (71 atoms): 843 s on 16 vCPUs (AMD EPYC).", "a search for a step's saddles with the learned potential PET-MAD (75 atoms): 1,199 s on 16 vCPUs (Intel Xeon)."]}